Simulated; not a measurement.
{"subject": "A step of wet etching: the Si–Si bond of SiF₃–SiH₃, attacked in water by peracetic acid with HF, as an oxidant, with 3 further water molecules", "context": "The cluster is a free molecule that stands for one site of silicon, with no lattice to hold it. The etchant is met in mixtures of HF, H₂O₂ and acetic acid. Clusters and etchants are crossed systematically, so this needn't be a workable etch, and one step's rate isn't a film's etch rate.", "cluster_smiles": "F[Si:1](F)(F)[SiH3:2]", "etchant_smiles": "[OH:3][O:4]C(C)=O.F", "numbered_atoms": "1 is the centre, 2 leaves it, and 3 or an atom like it attacks, and parts from 4. Protons on N, O, S and halogens are free to move, so the names are of the starting forms.", "total_charge": 0, "method": {"search": "A learned potential (OrbMol-v2), with a correction for the solvent that we fitted to DFT, searched at random for the complexes, intermediates and saddles, with protons passing directly or by way of the other molecules. It kept only paths on which the named etchant breaks the named bond, though a water may bind the centre too, and which leave the cluster's other bonds whole. So an attack by another of the molecules, on another bond or on a capping group may be faster. Most of that search ran on a quicker network that we taught to copy the potential, which then refined the lowest. All structures are closed shells, so no path by way of radicals, or of the solid's own electrons and holes, was searched.", "structures_and_vibrations": "B3LYP-D4 in PySCF, in a C-PCM continuum of water with SMD's radii (but at least 2 Å for metals), then converged the lowest candidates, followed each saddle downhill to both its ends by relaxations in short steps, and gave the vibrations, by differences of its forces. Its basis is def2-SVP on H to F, and def2-TZVP on heavier atoms without the main groups' f functions, with diffuse functions on N, chalcogens and halogens. Every structure, vibration and energy here is from DFT or beyond. ", "energies": "Final energies are single points by PySCF, in the def2-TZVPD basis with density fitting, in SMD's continuum of water at 25 °C, with SMD18's radii for Br and I and at least 2 Å for each metal. Elements past Kr have def2's scalar-relativistic core potentials, and there is no other relativity, no spin–orbit coupling and no counterpoise correction. The second continuum is C-PCM, with 1.2 times the van der Waals radii (1.32 Å for H, and at least 2.4 Å for metals) and no surface tensions. The values in a vacuum are on the same structures. There most ions with two or more negative charges don't bind their last electrons, which only the basis holds in. CCSD(T) is a composite estimate of its basis limit in a vacuum, with ωB97M-V's solvation energy added: Hartree–Fock in quadruple zeta, MP2's correlation extrapolated from triple and quadruple zeta (both by PySCF), and Psi4's DLPNO-CCSD(T) less its local MP2 in triple zeta, with its normal cut-offs, but for a tight one on pairs and looser ones on triples. The bases are jun-cc-pV(n+d)Z for H, B to F and Al to Cl, cc-pwCVnZ for the d block, and aug-cc-pwCVnZ less its highest diffuse shell for the heavier p block, with core potentials from Cu on. The d block's outer cores and the heavier p block's d shells are correlated, and other cores are frozen. On 14 small reactions of ours, the local approximation was 0.014 eV (0.6% of their mean size) from canonical CCSD(T) on average, and at most 0.04 eV (3%), and bound every complex a little too weakly.", "charges_and_bond_orders": "Charges, Wiberg's bond orders (both in intrinsic atomic orbitals) and frontier levels are ωB97M-V's in SMD. Atoms are numbered by their lines in that point's own structure, and angles are in degrees.", "free_energies": "A free energy adds to each method's energy the zero-point and thermal terms of a rigid rotor and harmonic oscillator, with Grimme's free-rotor entropy for soft modes, at 1 mol/L. Each state is the lowest arrangement that was found for it, with no symmetry number or entropy of conformers, so values are for one bond. Changes of conformer and of hydrogen bonds, the moves of protons away from an intermediate's centre or within the reactants' and products' complexes, and a metal's uptake of water are all taken to be fast.", "barriers_and_rates": "The barrier is the largest rise in free energy along the path, from the separate reactants, their complex, or any intermediate that is reached before that rise's top. B3LYP-D4, with estimated thermal terms, judges which minima off the path are so reached. But where such a minimum seemed deep enough to raise the barrier, and its way in lay within about 30 kJ/mol of that top, ωB97M-V at 25 °C settles it for all methods. Every method's barrier is along the path that is lowest by ωB97M-V, which needn't be its own lowest. Rates are Eyring's, with no tunnelling or recrossing. The continuum is that of pure water at 25 °C at every temperature, which is a rough stand-in for a hot or concentrated bath, and its own entropy is counted in the energy. Bringing molecules together costs a gas's entropy here, so a barrier from the separate reactants probably grows too fast with temperature, by roughly 15 kJ/mol in 100 K, and these rates give no reliable activation energy."}, "known_errors": "These calculations missed their check against measurements, in every method. On 31 measured rates of molecules in water, ωB97M-V's barriers are 13 kJ/mol (17%) off on average, which is over a hundredfold in rate. It orders 49 of 53 clearly different pairs of molecules' rates rightly, but its differences are about as far off as the measured ones are large. Against 19 etch rates of Si, Ge and their compounds, each taken as one site's barrier, it's 27 kJ/mol (30%) off, and orders only 16 of 21 clear pairs rightly, so it doesn't predict selectivities. Its 22 activation energies are 30 kJ/mol (51%) too low on average. No molecule tested an oxidation, fluoride's attack on Si, or any bond of Si or Ge but Si–O, and nothing tested HfO₂, ZrO₂, a low-k film or any III–V compound but AlN. For Si–Si and Si–H bonds, ωB97M-V's barriers are 4 kJ/mol (5%) off on average against five etch rates of silicon, in baths with no oxidant. In our oxidations by peroxides, ωB97M-V is on average 14 kJ/mol (about 12% of the barrier) above CCSD(T) at 100 highest saddles whose O–O is over 1.7 Å, by up to 49, but on average level with it at 292 shorter ones. So a barrier with a long O–O is probably too high, and its choice between two mechanisms with unlike O–O lengths is unreliable. The products' complex is the lowest oxidised form that was found, which may lie further steps beyond the last saddle. In our own tests, three new searches in place of the one, with an earlier and less thorough way of following them up, moved 102 barriers by 4 kJ/mol (6%) on average, 13 of them by over 10, and by at most 26. Converging and vibrating the structures again in a triple-zeta basis on every atom moved 21 smaller cases' barriers by 1.2 kJ/mol (1.4%) on average, and by at most 4. The forces leave out the grid's response. Adding it, on a finer grid, moved 34 structures' free energies by 0.3 kJ/mol on average (0.4% of a typical barrier), and by at most 3.", "separate_reactants": {"about": "The zero of every level is the cluster alone at 1 mol/L, and the etchant together with its waters at 1 mol/L, each in the continuum. That leaves out the coming together of C₂H₄O₃ and HF from a dilute bath, whose free energy is +7 kJ/mol by ωB97M-V at 1 mol/L, from three waters round each.", "cluster": {"centre": "Si2", "centre's_charge": 1.7, "centre's_neighbours": [{"atoms": "Si2–Si5", "group": "SiH₃, which leaves", "length_ang": 2.333, "bond_order": 0.93, "charge": 0.36}, {"atoms": "Si2–F1", "group": "F", "length_ang": 1.603, "bond_order": 0.65, "charge": -0.58, "hydrogen_bonds_accepted": 0, "angle_from_the_leaving_atom": 114}, {"atoms": "Si2–F3", "group": "F", "length_ang": 1.603, "bond_order": 0.65, "charge": -0.58, "hydrogen_bonds_accepted": 0, "angle_from_the_leaving_atom": 114}, {"atoms": "Si2–F4", "group": "F", "length_ang": 1.603, "bond_order": 0.65, "charge": -0.58, "hydrogen_bonds_accepted": 0, "angle_from_the_leaving_atom": 114}], "highest_filled_eV": -11.341, "lowest_empty_eV": 0.839}, "etchant_with_its_waters": {"molecules": "C₂H₄O₃ + HF + 3 H₂O", "highest_filled_eV": -11.069}}, "mechanism": "oxidation in several steps", "lowest_path_found": [{"point": "the reactants' complex", "molecules": "Si₂H₃F₃ + C₂H₄O₃ + HF + 3 H₂O", "free_energy_at_25_C_kJ_per_mol": {"ωB97M-V": 22.8, "PBE0-D3(BJ)": 25.2, "r²SCAN-D4": 21.6, "LC-ωPBE-D3(BJ)": 24.0, "ωB97M-V in C-PCM": 25.4}, "energy_without_thermal_terms_by_ωB97M-V_kJ_per_mol": -27.2, "centre": "Si2", "centre's_charge": 1.66, "centre's_neighbours": [{"atoms": "Si2–Si5", "group": "SiH₃, which leaves", "length_ang": 2.332, "bond_order": 0.93, "charge": 0.36}, {"atoms": "Si2–F1", "group": "F", "length_ang": 1.603, "bond_order": 0.65, "charge": -0.57, "hydrogen_bonds_accepted": 0, "angle_from_the_leaving_atom": 118}, {"atoms": "Si2–F3", "group": "F", "length_ang": 1.612, "bond_order": 0.62, "charge": -0.57, "hydrogen_bonds_accepted": 1, "angle_from_the_leaving_atom": 116}, {"atoms": "Si2–F4", "group": "F", "length_ang": 1.614, "bond_order": 0.63, "charge": -0.58, "hydrogen_bonds_accepted": 0, "angle_from_the_leaving_atom": 110}]}, {"point": "saddle 1", "what": "Between the two ends of its descents, Si2–O6 forms, H22 moves from O6 to O13, H23 moves from F11 to O12 and H26 moves from O13 to F11.", "unstable_mode_per_cm": "380i", "that_mode_mostly_changes": ["O13–H22", "O6–H22"], "free_energy_at_25_C_kJ_per_mol": {"ωB97M-V": 33.4, "PBE0-D3(BJ)": 29.8, "r²SCAN-D4": 21.6, "LC-ωPBE-D3(BJ)": 29.5, "ωB97M-V in C-PCM": 41.0}, "energy_without_thermal_terms_by_ωB97M-V_kJ_per_mol": -13.8, "centre": "Si2", "centre's_charge": 1.64, "centre's_neighbours": [{"atoms": "Si2–Si5", "group": "SiH₃, which leaves", "length_ang": 2.336, "bond_order": 0.92, "charge": 0.33}, {"atoms": "Si2–F1", "group": "F", "length_ang": 1.617, "bond_order": 0.63, "charge": -0.58, "hydrogen_bonds_accepted": 0, "angle_from_the_leaving_atom": 124}, {"atoms": "Si2–F3", "group": "F", "length_ang": 1.631, "bond_order": 0.59, "charge": -0.57, "hydrogen_bonds_accepted": 1, "angle_from_the_leaving_atom": 120}, {"atoms": "Si2–F4", "group": "F", "length_ang": 1.652, "bond_order": 0.57, "charge": -0.62, "hydrogen_bonds_accepted": 0, "angle_from_the_leaving_atom": 100}, {"atoms": "Si2–O6", "group": "OH(O)", "length_ang": 2.119, "bond_order": 0.27, "charge": -0.41, "hydrogen_bonds_accepted": 0, "angle_from_the_leaving_atom": 85}], "other_changing_bonds": [{"atoms": "O6–H22", "length_ang": 1.169, "bond_order": 0.46}, {"atoms": "F11–H23", "length_ang": 1.161, "bond_order": 0.39}, {"atoms": "F11–H26", "length_ang": 1.556, "bond_order": 0.14}, {"atoms": "O12–H23", "length_ang": 1.188, "bond_order": 0.44}, {"atoms": "O13–H22", "length_ang": 1.251, "bond_order": 0.38}]}, {"point": "intermediate 1", "what": "an adduct", "molecules": "Si₂C₂H₆O₃F₃⁻ + HF + H₃O⁺ + 2 H₂O", "free_energy_at_25_C_kJ_per_mol": {"ωB97M-V": 24.9, "PBE0-D3(BJ)": 24.1, "r²SCAN-D4": 11.9, "LC-ωPBE-D3(BJ)": 25.0, "ωB97M-V in C-PCM": 43.4}, "energy_without_thermal_terms_by_ωB97M-V_kJ_per_mol": -33.8, "centre": "Si2", "centre's_charge": 1.65, "centre's_neighbours": [{"atoms": "Si2–Si5", "group": "SiH₃, which leaves", "length_ang": 2.357, "bond_order": 0.87, "charge": 0.29}, {"atoms": "Si2–F1", "group": "F", "length_ang": 1.638, "bond_order": 0.59, "charge": -0.6, "hydrogen_bonds_accepted": 0, "angle_from_the_leaving_atom": 127}, {"atoms": "Si2–F3", "group": "F", "length_ang": 1.696, "bond_order": 0.51, "charge": -0.64, "hydrogen_bonds_accepted": 0, "angle_from_the_leaving_atom": 89}, {"atoms": "Si2–F4", "group": "F", "length_ang": 1.637, "bond_order": 0.6, "charge": -0.6, "hydrogen_bonds_accepted": 0, "angle_from_the_leaving_atom": 124}, {"atoms": "Si2–O6", "group": "O(O)", "length_ang": 1.825, "bond_order": 0.48, "charge": -0.5, "hydrogen_bonds_accepted": 1, "angle_from_the_leaving_atom": 87}]}, {"point": "saddle 2", "what": "Between the two ends of its descents, Si5–O6 forms, Si2–Si5 breaks and O6–O7 breaks.", "unstable_mode_per_cm": "431i", "that_mode_mostly_changes": ["O6–O7", "Si5–O6"], "free_energy_at_25_C_kJ_per_mol": {"ωB97M-V": 50.8, "PBE0-D3(BJ)": 38.9, "r²SCAN-D4": 10.7, "LC-ωPBE-D3(BJ)": 67.1, "ωB97M-V in C-PCM": 60.1}, "energy_without_thermal_terms_by_ωB97M-V_kJ_per_mol": -5.2, "centre": "Si2", "centre's_charge": 1.73, "centre's_neighbours": [{"atoms": "Si2–Si5", "group": "SiH₃, which leaves", "length_ang": 2.42, "bond_order": 0.71, "charge": 0.33}, {"atoms": "Si2–F1", "group": "F", "length_ang": 1.674, "bond_order": 0.53, "charge": -0.62, "hydrogen_bonds_accepted": 0, "angle_from_the_leaving_atom": 88}, {"atoms": "Si2–F3", "group": "F", "length_ang": 1.645, "bond_order": 0.57, "charge": -0.58, "hydrogen_bonds_accepted": 1, "angle_from_the_leaving_atom": 127}, {"atoms": "Si2–F4", "group": "F", "length_ang": 1.631, "bond_order": 0.6, "charge": -0.6, "hydrogen_bonds_accepted": 0, "angle_from_the_leaving_atom": 127}, {"atoms": "Si2–O6", "group": "O(O)", "length_ang": 1.717, "bond_order": 0.62, "charge": -0.56, "hydrogen_bonds_accepted": 0, "angle_from_the_leaving_atom": 75}], "other_changing_bonds": [{"atoms": "Si5–O6", "length_ang": 2.578, "bond_order": 0.16}, {"atoms": "O6–O7", "length_ang": 1.619, "bond_order": 0.73}]}, {"point": "the products' complex", "molecules": "Si₂H₃OF₄⁻ + C₂H₄O₂ + H₃O⁺ + 2 H₂O", "free_energy_at_25_C_kJ_per_mol": {"ωB97M-V": -548.1, "PBE0-D3(BJ)": -522.0, "r²SCAN-D4": -537.0, "LC-ωPBE-D3(BJ)": -539.2, "ωB97M-V in C-PCM": -536.2}, "energy_without_thermal_terms_by_ωB97M-V_kJ_per_mol": -621.8, "centre": "Si2", "centre's_charge": 2.04, "centre's_neighbours": [{"atoms": "Si2–Si5", "group": "SiH₃(O), which leaves", "length_ang": 3.029, "bond_order": 0, "charge": 1.02}, {"atoms": "Si2–F1", "group": "F", "length_ang": 1.641, "bond_order": 0.58, "charge": -0.58, "hydrogen_bonds_accepted": 1}, {"atoms": "Si2–F3", "group": "F", "length_ang": 1.689, "bond_order": 0.52, "charge": -0.63, "hydrogen_bonds_accepted": 0}, {"atoms": "Si2–F4", "group": "F", "length_ang": 1.628, "bond_order": 0.61, "charge": -0.59, "hydrogen_bonds_accepted": 0}, {"atoms": "Si2–O6", "group": "O(Si)", "length_ang": 1.663, "bond_order": 0.67, "charge": -1.0, "hydrogen_bonds_accepted": 1}, {"atoms": "Si2–F11", "group": "F", "length_ang": 1.7, "bond_order": 0.5, "charge": -0.61, "hydrogen_bonds_accepted": 1}]}], "barrier": {"at_25_C_kJ_per_mol": {"ωB97M-V": 50.8, "PBE0-D3(BJ)": 38.9, "r²SCAN-D4": 21.8, "LC-ωPBE-D3(BJ)": 67.1, "ωB97M-V in C-PCM": 60.1}, "range_over_the_methods_kJ_per_mol": 45.3, "that_range_as_percent_of_ωB97M-V's_barrier": 89, "by_ωB97M-V_it_runs": "from the separate reactants to saddle 2", "its_parts_by_ωB97M-V_kJ_per_mol": {"energy_in_a_vacuum": 32.0, "the_continuum": -37.2, "zero_point_energy": 3.5, "thermal_enthalpy": 0.6, "minus_T_times_entropy": 51.9}, "the_same_rise_by_the_structures'_B3LYP-D4_kJ_per_mol": 30.1}, "rates": [{"celsius": 25, "barrier_by_ωB97M-V_kJ_per_mol": 50.8, "log10_of_the_rate_per_second_with_1_mol_per_L_of_etchant_with_its_parts_together": {"ωB97M-V": 3.9, "PBE0-D3(BJ)": 6.0, "r²SCAN-D4": 9.0, "LC-ωPBE-D3(BJ)": 1.0, "ωB97M-V in C-PCM": 2.3}}, {"celsius": 80, "barrier_by_ωB97M-V_kJ_per_mol": 60.8, "log10_of_the_rate_per_second_with_1_mol_per_L_of_etchant_with_its_parts_together": {"ωB97M-V": 3.9, "PBE0-D3(BJ)": 5.6, "r²SCAN-D4": 8.1, "LC-ωPBE-D3(BJ)": 1.5, "ωB97M-V in C-PCM": 2.5}}], "other_minima": [{"point": "intermediate 2", "what": "an adduct", "molecules": "Si₂H₃F₄⁻ + C₂H₄O₃ + H₃O⁺ + 2 H₂O", "free_energy_at_25_C_kJ_per_mol": {"ωB97M-V": 1.2, "PBE0-D3(BJ)": 6.6, "r²SCAN-D4": -0.3, "LC-ωPBE-D3(BJ)": 3.7, "ωB97M-V in C-PCM": 17.5}, "energy_without_thermal_terms_by_ωB97M-V_kJ_per_mol": -66.2, "centre": "Si2", "centre's_charge": 1.67, "centre's_neighbours": [{"atoms": "Si2–Si5", "group": "SiH₃, which leaves", "length_ang": 2.342, "bond_order": 0.91, "charge": 0.29}, {"atoms": "Si2–F1", "group": "F", "length_ang": 1.633, "bond_order": 0.61, "charge": -0.6, "hydrogen_bonds_accepted": 0, "angle_from_the_leaving_atom": 122}, {"atoms": "Si2–F3", "group": "F", "length_ang": 1.754, "bond_order": 0.45, "charge": -0.61, "hydrogen_bonds_accepted": 1, "angle_from_the_leaving_atom": 89}, {"atoms": "Si2–F4", "group": "F", "length_ang": 1.734, "bond_order": 0.47, "charge": -0.61, "hydrogen_bonds_accepted": 1, "angle_from_the_leaving_atom": 93}, {"atoms": "Si2–F11", "group": "F", "length_ang": 1.645, "bond_order": 0.58, "charge": -0.58, "hydrogen_bonds_accepted": 1, "angle_from_the_leaving_atom": 126}]}], "net_reaction": {"about": "That bond's reaction with the neutral reagent, between separate molecules in the continuum with no explicit water, each at 1 mol/L but for water, which is pure. The path's own products may differ from these, as by taking up water. Against eight measured equilibria, ωB97M-V's net reactions are 28 kJ/mol (109%) too favourable for the four in which HF replaces a borate's OH, and 6 (47%) off on average for the rest.", "smiles": "CC(=O)OO + F[Si](F)(F)[SiH3] >> CC(=O)O + F[Si](F)(F)O[SiH3]", "free_energy_at_25_C_kJ_per_mol": {"ωB97M-V": -537.2, "PBE0-D3(BJ)": -511.5, "r²SCAN-D4": -520.2, "LC-ωPBE-D3(BJ)": -527.6, "CCSD(T)": -548.6, "ωB97M-V in C-PCM": -538.1}, "energy_without_thermal_terms_by_ωB97M-V_kJ_per_mol": -546.3}, "other_saddles_or_held_points": {"about": "These are the structures' own B3LYP-D4 energies, with no thermal terms, above the reactants' complex. None is on the paths above.", "list": [{"between": ["the reactants' complex", "intermediate 2"], "is_a_saddle": false, "energy_kJ_per_mol": 10.7, "changing_bonds_ang": ["Si–F 3.28"]}, {"between": ["the products' complex", "an adduct"], "is_a_saddle": true, "energy_kJ_per_mol": 19.2, "changing_bonds_ang": ["Si–Si 2.44", "Si–O 1.78", "Si–O 2.64", "O–O 1.59", "O–H 1.46", "O–H 1.08", "O–H 1.39", "O–H 1.04"]}, {"between": ["intermediate 2", "an adduct"], "is_a_saddle": true, "energy_kJ_per_mol": 19.6, "changing_bonds_ang": ["Si–O 2.06", "O–H 1.20", "O–H 1.22"]}]}, "starts_in_the_search": 7981, "series": ["Si–SiH₃, with F or SiH₃ on the centre, in which what changes is the number of SiH₃ groups on the centre", "Si–SiH₃, with H or F on the centre, in which what changes is the number of F groups on the centre", "Si–SiH₃, with OH or F on the centre, in which what changes is the number of F groups on the centre", "MF₃–M′H₃, in which what changes is the elements M and M′", "SiF₃ bound to a larger piece of Si or SiGe, in which what changes is the group that leaves", "SiF₃ bound to a substituted Si, in which what changes is the group that leaves", "SiF₃ bound to a dopant, in which what changes is the group that leaves", "SiF₃–SiH₃ with each etchant"], "structures_ang": {"the separate cluster": ["F 1.771 1.424 -0.032", "Si 0.214 1.066 0.100", "F -0.516 1.972 -1.004", "F -0.239 1.682 1.509", "Si -0.243 -1.211 -0.113", "H 0.232 -1.633 -1.451", "H 0.488 -1.914 0.967", "H -1.707 -1.386 0.023"], "the reactants' complex": ["F 0.942 -3.150 0.270", "Si -0.501 -2.867 -0.366", "F -1.453 -2.373 0.837", "F -1.058 -4.357 -0.638", "Si -0.602 -1.611 -2.329", "O 0.304 -0.369 0.277", "O 1.672 -0.092 -0.014", "C 1.839 1.091 -0.651", "C 3.270 1.274 -1.047", "O 0.931 1.864 -0.876", "F -0.871 2.570 2.673", "O -1.497 2.216 0.405", "O 0.148 0.067 2.812", "O -3.135 0.078 0.511", "H -0.964 -2.526 -3.439", "H -1.647 -0.579 -2.151", "H 0.724 -1.004 -2.576", "H -2.084 1.411 0.395", "H 3.559 2.317 -0.862", "H 3.936 0.584 -0.513", "H 3.344 1.080 -2.130", "H 0.259 -0.208 1.287", "H -1.157 2.433 1.661", "H -0.675 1.965 -0.078", "H 1.016 0.043 3.244", "H -0.165 0.997 2.896", "H -2.636 -0.717 0.765", "H -3.499 -0.134 -0.363"], "saddle 1": ["F 1.047 -2.963 0.450", "Si -0.332 -2.440 -0.215", "F -1.452 -2.074 0.913", "F -0.941 -3.942 -0.539", "Si -0.478 -1.487 -2.343", "O 0.316 -0.522 0.408", "O 1.657 -0.249 0.002", "C 1.782 0.948 -0.617", "C 3.184 1.140 -1.102", "O 0.862 1.725 -0.768", "F -0.942 2.285 2.741", "O -1.523 2.118 0.471", "O 0.279 0.039 2.762", "O -3.270 0.136 0.363", "H -0.769 -2.535 -3.351", "H -1.590 -0.505 -2.310", "H 0.782 -0.794 -2.698", "H -2.174 1.358 0.383", "H 3.479 2.184 -0.934", "H 3.884 0.452 -0.614", "H 3.186 0.946 -2.187", "H 0.311 -0.264 1.548", "H -1.244 2.224 1.621", "H -0.696 1.852 -0.004", "H 1.185 0.142 3.097", "H -0.165 0.940 2.838", "H -2.801 -0.675 0.626", "H -3.576 -0.039 -0.541"], "intermediate 1": ["F 0.001 -1.682 2.343", "Si 1.016 -2.151 1.146", "F 1.187 -3.694 1.827", "F 2.542 -1.727 1.561", "Si 0.435 -3.180 -0.894", "O 0.760 -0.560 0.289", "O 1.036 0.615 1.097", "C -0.069 1.311 1.409", "C 0.274 2.519 2.226", "O -1.194 0.996 1.067", "F -1.788 -0.140 -2.686", "O -2.270 -0.914 -0.495", "O 0.588 0.595 -2.032", "O 0.585 3.054 -1.362", "H 1.531 -4.124 -1.246", "H -0.800 -3.980 -0.682", "H 0.222 -2.275 -2.048", "H -1.797 -0.288 0.115", "H 1.357 2.641 2.348", "H -0.204 2.411 3.212", "H -0.155 3.403 1.731", "H 0.701 0.062 -1.177", "H -2.048 -0.499 -1.714", "H -3.214 -0.839 -0.279", "H 0.579 1.594 -1.763", "H -0.323 0.357 -2.385", "H 1.286 3.216 -0.708", "H -0.240 3.280 -0.901"], "saddle 2": ["F 2.332 -2.973 1.992", "Si 1.164 -2.444 0.916", "F 0.302 -1.674 2.087", "F 0.484 -3.918 0.754", "Si 2.954 -1.501 -0.412", "O 0.383 -1.698 -0.419", "O -1.225 -1.872 -0.490", "C -1.825 -0.760 -0.786", "C -3.311 -0.895 -0.949", "O -1.234 0.324 -0.930", "F -2.249 2.511 -1.453", "O 0.981 1.405 0.003", "O 1.024 1.013 2.526", "O 0.106 3.743 -0.561", "H 3.860 -2.648 -0.698", "H 3.667 -0.554 0.486", "H 2.662 -0.814 -1.690", "H -0.763 3.519 -0.952", "H -3.570 -0.584 -1.973", "H -3.651 -1.921 -0.769", "H -3.798 -0.201 -0.247", "H 0.691 0.100 2.622", "H 0.997 1.283 1.027", "H 0.246 0.823 -0.350", "H -1.907 1.603 -1.258", "H 0.388 1.571 3.002", "H 0.693 2.372 -0.211", "H 0.600 4.189 -1.267"], "the products' complex": ["F -0.088 -2.470 1.797", "Si 1.293 -1.715 1.332", "F 1.739 -3.102 0.478", "F 2.622 -1.857 2.261", "Si 1.703 -1.202 -1.625", "O 1.301 -0.793 -0.053", "O 0.956 1.877 0.079", "C 0.102 2.383 -0.791", "C 0.270 3.852 -1.022", "O -0.744 1.696 -1.366", "F 0.824 -0.362 2.248", "O -1.738 0.536 2.272", "O -1.879 -2.594 -0.423", "O -2.230 -0.066 -0.149", "H 3.083 -1.730 -1.691", "H 0.740 -2.188 -2.163", "H 1.614 0.057 -2.395", "H -2.072 0.148 0.852", "H 0.323 4.379 -0.058", "H 1.227 4.019 -1.543", "H -0.555 4.242 -1.630", "H 0.920 0.880 0.116", "H -2.274 0.057 2.924", "H -0.818 0.219 2.400", "H -1.326 -2.858 0.334", "H -1.367 -2.842 -1.210", "H -2.047 -1.063 -0.304", "H -1.578 0.498 -0.669"], "intermediate 2": ["F 2.764 1.379 -2.195", "Si 1.903 0.576 -1.065", "F 1.193 -0.412 -2.328", "F 2.561 1.598 0.173", "Si 2.687 -1.383 -0.048", "O 1.624 1.463 2.681", "O 0.253 1.757 2.399", "C -0.457 0.679 1.990", "C -1.889 1.041 1.763", "O 0.042 -0.417 1.829", "F 0.432 1.274 -0.825", "O -1.232 -1.348 -2.019", "O -2.219 1.014 -1.918", "O -1.355 -2.257 0.331", "H 3.801 -1.910 -0.886", "H 1.628 -2.422 -0.014", "H 3.210 -1.173 1.325", "H 2.049 1.559 1.789", "H -2.513 0.386 2.389", "H -2.129 0.834 0.709", "H -2.092 2.093 1.995", "H -2.273 -2.279 0.646", "H -0.277 -1.119 -2.184", "H -1.712 -0.438 -2.018", "H -2.410 1.402 -2.788", "H -1.409 1.460 -1.609", "H -0.885 -1.624 0.925", "H -1.294 -1.732 -1.046"]}, "run_times": ["search by a learned potential (OrbMol-v2) plus a model of solvation (28 atoms): 821 s on 32 vCPUs (AMD EPYC).", "convergence of saddles, with the descents to their ends, by B3LYP-D4 in C-PCM water, in PySCF, 5 runs (28 atoms): 759 to 1,607 s each on 8 vCPUs (AMD EPYC, Intel Xeon).", "relaxation of the lowest candidates by B3LYP-D4 in C-PCM water, in PySCF, 4 runs (28 atoms): 734 to 1,069 s each on 8 vCPUs (AMD EPYC, Intel Xeon).", "vibrations by B3LYP-D4 in C-PCM water, in PySCF, 6 runs (28 atoms): 638 to 1,117 s each on 32 vCPUs (AMD EPYC, Intel Xeon).", "def2-TZVPD single points in PySCF, in four functionals in SMD water, and in ωB97M-V also in C-PCM and a vacuum, 8 runs (28 atoms): 653 to 1,018 s each on 8 vCPUs (AMD EPYC, Intel Xeon).", "search by a learned potential (OrbMol-v2) plus a model of solvation, 4 runs (8 to 9 atoms): 22 to 279 s each on 4 vCPUs (AMD EPYC).", "relaxation of the lowest candidates by B3LYP-D4 in C-PCM water, in PySCF, 5 runs (8 to 20 atoms): 30 to 468 s each on 4 vCPUs (AMD EPYC).", "vibrations by B3LYP-D4 in C-PCM water, in PySCF, 4 runs (8 to 9 atoms): 50 to 130 s each on 4 vCPUs (AMD EPYC, Intel Xeon).", "search by a learned potential (OrbMol-v2) plus a model of solvation (20 atoms): 1,059 s on 16 vCPUs (AMD EPYC).", "vibrations by B3LYP-D4 in C-PCM water, in PySCF (20 atoms): 291 s on 16 vCPUs (AMD EPYC).", "def2-TZVPD single points in PySCF, in four functionals in SMD water, and in ωB97M-V also in C-PCM and a vacuum, 5 runs (8 to 20 atoms): 44 to 372 s each on 4 vCPUs (AMD EPYC)."]}